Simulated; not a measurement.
{"formula": "Ag2Sc2PuS6", "space_group": "C2/m", "property": "relaxed structure and formation energy", "method": {"name": "r²SCAN", "program": "dft", "known_error": "On compounds of Pa to Cm in our tests, with or without rVV10, it missed over 50 measured formation enthalpies by 0.07 to 0.08 eV per atom and 147 volumes by 2.2% on average."}, "notes": ["A learned potential took the relaxation's first steps, and DFT finished it. No distortion of lower symmetry was looked for, except any that an order of spins or orbitals brings, so the crystal may be unstable against one.", "The values with spin–orbit coupling rest on a further run, with no atom moved and the spins started along c. All the others leave it out. With Pa to Cm we haven't tested the coupling's effect on the formation energy against measurement, and it can differ much between functionals and between programs.", "The hull is built from a list of measured and predicted phases of these elements, in the same method. Most of those were relaxed by a learned potential and then loosely by DFT, which in a few left the potential's cell as it was.", "In our tests the cohesive energies of 22 transition metals missed by 0.4 eV per atom on average, and a compound carries its elements' errors in proportion.", "In our tests the cohesive energies of Th to Cm missed by up to 1 eV per atom.", "The density takes Pu's mass number as 244.", "A label such as S1 counts that element's sites, in the structure's order.", "Our list of phases has no other structure of this formula, so none was compared.", "A partly filled 5f shell has several states in r²SCAN, and a calculation can end in one that is up to 0.1 eV per atom above the lowest, with another gap and another ranking of the magnetic orders.", "The moments on plutonium are the spins alone, without the orbital moment, which opposes the spin and is usually as large or larger. The real moments on plutonium, and their order, may be quite different, or they may vanish. With five 5f electrons plutonium's real moment is about 1 μB at most, and with six it is zero, so a larger spin here doesn't mean a larger real moment.", "Plutonium has no stable isotope, so this crystal is radioactive.", "r²SCAN can choose the wrong magnetic order, or give one to a crystal that really has none."], "caution": "Some of these results are doubtful; see the notes after them.", "values": {"formation_energy_eV_per_atom": -1.509, "energy_above_hull_meV_per_atom": 29, "cohesive_energy_eV_per_atom": 4.67, "band_gap_eV": 0.68, "gap_is_direct": false, "least_direct_gap_eV": 0.7, "density_g_per_cm3": 5.06, "volume_Å3_per_atom": 22.12, "magnetic_order": "antiferromagnetic", "kind_of_order_is_decided_in_this_method": false, "net_moment_μB_per_formula_unit": 0.0, "formation_energy_with_spin_orbit_eV_per_atom": -1.515, "band_gap_with_spin_orbit_eV": 0.63, "dimensions_of_bonding": 3, "is_polar": false, "nearest_neighbours_Å": {"Ag–S": 2.51, "Sc–S": 2.58, "Pu–S": 2.67}, "neighbours": {"Ag": "6 S (2 at 2.51, 2 at 2.84 and 2 at 3.31 Å, the nearest two 155° apart) and 1 Ag at 2.98 Å [AgS₆ octahedron, uneven bonds, angles 75 to 117°]", "Sc": "6 S (2 at 2.58, 2 at 2.60 and 2 at 2.61 Å) [ScS₆ octahedron, angles 84 to 94°]", "Pu": "6 S (2 at 2.67 and 4 at 2.71 Å) [PuS₆ octahedron, angles 83 to 97°]", "S1": "2 Sc at 2.61 Å, 1 Pu at 2.67 Å and 2 Ag at 2.84 Å", "S2": "2 Ag at 2.51 and 3.31 Å, 2 Sc at 2.58 and 2.60 Å and 1 Pu at 2.71 Å"}, "shortest_distances_of_other_pairs_Å": {"Ag–Pu": 3.55, "Sc–Pu": 3.82, "Sc–Sc": 3.84}, "lowest_mixture_of_other_formulas": [{"formula": "AgScS2", "space_group": "R3m", "share_of_atoms": 0.727, "formation_energy_eV_per_atom": -1.428, "structure_is_from": "the Materials Project"}, {"formula": "Pu3S5", "space_group": "Pnma", "share_of_atoms": 0.182, "formation_energy_eV_per_atom": -2.052, "structure_is_by_analogy": true}, {"formula": "PuS3", "space_group": "P2_1/m", "share_of_atoms": 0.091, "formation_energy_eV_per_atom": -1.395, "structure_is_by_analogy": true}], "energy_above_that_mixture_meV_per_atom": 29}, "structure": {"cell": {"a": 6.603, "b": 11.611, "c": 6.456, "beta": 100.5}, "sites": [["Ag", "4g", 0, 0.1282, 0], ["Sc", "4h", 0, 0.3344, 0.5], ["Pu", "2c", 0, 0, 0.5], ["S", "4i", 0.3027, 0, 0.2754], ["S", "8j", 0.2084, 0.1744, 0.7213]], "relaxed_in": "r²SCAN", "before_relaxation": {"source": "a calculated one from the Alexandria database", "space_group": "C2/m", "cell": {"a": 6.623, "b": 11.572, "c": 6.514, "beta": 99.11}, "sites": [["Ag", "4g", 0, 0.1283, 0], ["Sc", "4h", 0, 0.3355, 0.5], ["Pu", "2c", 0, 0, 0.5], ["S", "4i", 0.3054, 0, 0.2779], ["S", "8j", 0.2044, 0.1734, 0.7188]]}}, "notes_on_the_results": {"notes": ["Through its 6 S, Ag shares edges with 3 Ag, 4 Sc and 2 Pu, and corners with 4 Sc and 2 Pu. Through its 6 S, Sc shares edges with 4 Ag, 3 Sc and 3 Pu, and corners with 4 Ag. Through its 6 S, Pu shares edges with 4 Ag and 6 Sc, and corners with 4 Ag.", "The formation energy is relative to fcc Ag, hcp Sc (ferromagnetic in r²SCAN, unlike the real metal; the moments lower that metal by about 40 meV per Sc atom), distorted δ-Pu (not its usual form, antiferromagnetic in r²SCAN, unlike the real metal) and orthorhombic S₈.", "The magnetic order is undecided, since the lowest states are too close to rank with confidence.", "In its magnetic order, a distortion strains the crystal by up to 0.3% and shifts atoms by up to 0.01 Å, which is averaged out in the structure that is given.", "Its gap is called direct or indirect in the zone of the magnetic cell, which is twice as large as the crystal's primitive cell and folds its bands. r²SCAN puts the filled 5f levels of plutonium too high and the empty ones too low, so the real gap may be much wider than r²SCAN's.", "Spin–orbit coupling changes the gap by at most a third, and on average narrows the direct gaps by under a third of the least one, so the bands are taken not to be inverted by it."]}, "run_times": {"relaxation_and_ground_state": ["The learned potential PET-OMat, first guess at the structure, which DFT may not use (11 atoms): 12 s on 4 vCPUs (AMD EPYC).", "r²SCAN single point, 3 runs (11 atoms, spin-polarised): from 52 s (36 k-points) to 62 s (60 k-points, light settings) on 4 vCPUs (Intel Xeon), summing to 2.8 min.", "r²SCAN single point, 14 runs (spin-polarised): from 27 s (22 atoms, 30 k-points, light settings) to 22 min (22 atoms, 96 k-points) on 16 vCPUs (Intel Xeon), summing to 56 min.", "r²SCAN relaxation, 4 runs (spin-polarised): from 67 s (22 atoms, 45 k-points, 2 steps) to 3.8 min (22 atoms, 96 k-points, 7 steps) on 16 vCPUs, summing to 9.7 min.", "r²SCAN relaxation (22 atoms, 48 k-points, spin-polarised, 5 steps): 12 min on 32 vCPUs (Intel Xeon).", "r²SCAN relaxation, with its SCF unconverged (22 atoms, 48 k-points, spin-polarised): 2.9 min on 16 vCPUs (Intel Xeon).", "r²SCAN single point with band energies, 4 runs (22 atoms, spin-polarised): from 2.6 min (32 k-points, bands at 14 k-points) to 5.8 min (96 k-points, bands at 155 k-points) on 16 vCPUs (Intel Xeon), summing to 18 min.", "r²SCAN+SOC single point with band energies, 2 runs (22 atoms, 32 k-points): 70 min (bands at 14 k-points) and 86 min (with a search for the band edges over many further k-points) on 16 vCPUs (Intel Xeon).", "Together these used 71 vCPU-hours."]}}